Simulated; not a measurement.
{"formula": "SrRhAs2", "space_group": "Cmcm", "property": "electric field gradients and quadrupole couplings", "method": {"name": "r²SCAN", "program": "dft", "known_error": "In our tests on 74 crystals, 83 quadrupole couplings of various elements lay typically 10% from the measured ones, and within 25% four times in five, though small ones can be far off."}, "notes": ["The gradients are for atoms at rest. Vzz is the tensor's principal value of largest size. A coupling is the size of eQVzz/h, for the isotope's tabulated quadrupole moment Q (Stone, IAEA, INDC(NDS)-0833, 2021). A site's number counts its element's sites in the structure's order."], "caution": "Some of these results are doubtful; see the notes after them.", "values": {"sites": {"Sr": {"Vzz_1e21_V_per_m2": -0.83, "asymmetry": 0.31, "isotope": "87Sr", "quadrupole_coupling_size_MHz": 6.09, "highest_NQR_line_MHz": 1.01}, "Rh": {"Vzz_1e21_V_per_m2": -4.59, "asymmetry": 0.51}, "As1": {"Vzz_1e21_V_per_m2": 21.1, "asymmetry": 0.55, "Vzz_axis": "along c", "isotope": "75As", "quadrupole_coupling_size_MHz": 159, "highest_NQR_line_MHz": 83.2}, "As2": {"Vzz_1e21_V_per_m2": -9.19, "asymmetry": 0.1, "Vzz_axis": "along b", "isotope": "75As", "quadrupole_coupling_size_MHz": 69.1, "highest_NQR_line_MHz": 34.6}}}, "structure": {"cell": {"a": 4.454, "b": 16.814, "c": 4.555}, "sites": [["Sr", "4c", 0, 0.1055, 0.25], ["Rh", "4c", 0, 0.3133, 0.25], ["As", "4c", 0, 0.4584, 0.25], ["As", "4c", 0, 0.7469, 0.25]], "relaxed_in": "r²SCAN", "starting_structure": "a calculated one from the Alexandria database"}, "ground_state": {"method": "r²SCAN", "program": "dft", "energy_above_hull_meV_per_atom": 38, "magnetic_order": "none"}, "notes_on_the_results": {"notes": ["By Löwdin's projections, As1's p orbital along the axis of Vzz holds 0.97 electrons, and the two across it 1.28 each on average; As2's p orbital along the axis of Vzz holds 1.28 electrons, and the two across it 1.10 each on average. These counts move charge from anions to cations, so they compare only between sites with like neighbours, and to about 0.03 electron. In our tests such counts followed large changes of a gradient, but not always those of about 10%.", "At Sr and Rh, a coarser mesh of k-points may change the gradient by up to a quarter, or by 0.04 × 10²¹ V/m² where it is small."]}, "run_times": {"this_property": ["r²SCAN single point with electric field gradients, 2 runs (8 atoms): 15 s (1,050 k-points) and 16 s (2,400 k-points) on 16 vCPUs (AMD EPYC).", "r²SCAN single point (8 atoms, 540 k-points): 32 s on 4 vCPUs (AMD EPYC).", "Together these used 10 vCPU-minutes."]}}